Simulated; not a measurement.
{"formula": "Ga2S3", "space_group": "Cc", "property": "relaxed structure and ground state", "method": {"name": "BLYP", "program": "dft", "in_general": "The crystal is relaxed with density functional theory in a plane-wave PAW code, using BLYP, a GGA functional, with spin. DFT starts from a learned potential's guess (PET-MAD or PET-OMat) where that lies near the starting structure, and from the starting structure too where the guess goes far. A few collinear magnetic orders are tried wherever a moment survives, and the relaxation keeps the starting symmetry unless such an order lowers it. All this is at 0 K, for perfectly ordered crystals, without zero-point energy, spin–orbit coupling, a Hubbard U or long-range dispersion forces."}, "structure": {"cell": {"a": 11.762, "b": 6.712, "c": 7.281, "beta": 121.23}, "sites": [["Ga", "4a", 0, 0.0633, 0], ["Ga", "4a", 0.1599, 0.4014, 0.4892], ["S", "4a", 0.0364, 0.4067, 0.107], ["S", "4a", 0.196, 0.0965, 0.638], ["S", "4a", 0.364, 0.4231, 0.1192]], "relaxed_in": "BLYP", "starting_structure": "a measured one from the Crystallography Open Database", "before_relaxation": {"space_group": "Cc", "cell": {"a": 11.107, "b": 6.395, "c": 7.021, "beta": 121.17}, "sites": [["Ga", "4a", 0, 0.0679, 0], ["Ga", "4a", 0.1581, 0.4023, 0.4905], ["S", "4a", 0.0262, 0.416, 0.1072], ["S", "4a", 0.2053, 0.0861, 0.6318], ["S", "4a", 0.3625, 0.4075, 0.1157]]}}, "values": {"volume_Å3_per_atom": 24.57, "density_g_per_cm3": 3.18, "formation_energy_eV_per_atom": -0.679, "band_gap_eV": 1.36, "least_direct_gap_eV": 1.36, "magnetic_order": "none"}, "measured": ["Measured at 294 K: a = 11.107 Å, b = 6.395 Å, c = 7.021 Å and β = 121.17° (Zeitschrift für Kristallographie - New Crystal Structures 216, 327, 2001; COD 8101056). The relaxed volume is 15.2% larger. In the measured cell, the relaxed fractional coordinates put every atom within 0.15 Å of its measured place."], "notes_on_the_results": {"notes": ["Relaxed Ga₂S₃: space group Cc, 10 atoms in the primitive cell, 24.57 Å³ per atom, 3.18 g/cm³", "Neighbours: Ga1 has 4 S at 2.25 to 2.40 Å [GaS₄ tetrahedron, angles 104 to 117°]. Ga2 has 4 S at 2.25 to 2.41 Å [GaS₄ tetrahedron, angles 105 to 115°]. S1 has 3 Ga (1 at 2.38, 1 at 2.40 and 1 at 2.41 Å). S2 has 2 Ga at 2.25 Å (109° apart). S3 has 3 Ga (1 at 2.37, 1 at 2.38 and 1 at 2.39 Å). The shortest Ga–Ga distance is 3.66 Å.", "Formation energy: −0.679 eV per atom, from α-Ga (space group Cmce) and orthorhombic S₈ (space group Fddd).", "Magnetism: no moments survive from a start with parallel spins.", "Band gap (BLYP): 1.36 eV, direct, at Γ. The valence bands are as high at a point near k = (0, 0.23, 0), to within 0.01 eV. Here k is in the reciprocal axes of the conventional cell."]}, "run_times": {"this_calculation": ["BLYP single point, 2 runs (10 atoms): 24 s (48 k-points, spin-polarised) and 38 s (180 k-points) on 4 vCPUs (Intel Xeon).", "BLYP relaxation (10 atoms, 48 k-points, 7 steps): 29 s on 4 vCPUs (Intel Xeon).", "BLYP single point with band energies, 3 runs (10 atoms, 48 k-points): from 13 s (bands at 68 k-points) to 18 s (bands at 14 k-points) on 4 vCPUs (Intel Xeon), summing to 47 s.", "Together these used 9.2 vCPU-minutes."]}}